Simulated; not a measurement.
{"formula": "BaCa3Zn", "space_group": "P2_1/m", "property": "Bader charges", "method": {"name": "r²SCAN, with Bader's analysis of the density", "program": "our DFT code", "known_error": "In our tests on over 100 crystals, our DFT code's and VASP's mean charges of an element differed by 0.01 e in the median, and by about 0.3 e at most, in perchlorates, where our DFT code's match a calculation with all the electrons."}, "notes": ["A Bader charge is not an oxidation state: in a salt it's usually smaller, and in an alloy it also counts how the atoms share the space.", "Our own script averages the atoms' charges, and gives any maximum of the density on a bond between two like atoms of a non-metal or metalloid to those atoms."], "caution": "Some of these results are doubtful; see the notes after them.", "structure": {"cell": {"a": 9.857, "b": 4.223, "c": 10.901, "beta": 110.86}, "sites": [["Ba", "2e", 0.1675, 0.25, 0.4357], ["Ca", "2e", 0.219, 0.25, 0.8356], ["Ca", "2e", 0.5001, 0.25, 0.2534], ["Ca", "2e", 0.8386, 0.25, 0.8941], ["Zn", "2e", 0.562, 0.25, 0.9788]], "relaxed_in": "r²SCAN", "starting_structure": "a calculated one from the Alexandria database"}, "values": {"mean_charges_e": null}, "ground_state": {"method": "r²SCAN", "program": "our DFT code", "energy_above_hull_meV_per_atom": 43, "magnetic_order": "antiferromagnetic"}, "notes_on_the_results": {"notes": ["A run for this analysis departs from the ground state's: a moment differs by 0.20 μB. So one of the two isn't converged, or they are in different states. For that reason its figures, which follow, don't count as the crystal's values.", "Bader charges, in e, as each element's mean: Ba +0.43 and Zn −1.84.", "The density has maxima away from the nuclei, whose 0.33 electrons per formula unit belong to no atom.", "Some are so faint that a small change of the density could remove them. Ca has +0.58 e with them and about +0.47 without, so its charge is not settled.", "The atoms' regions have mean volumes, in Å³, of: Ba 53.4, Ca 35.6 and Zn 45.3. They leave out 3% of the cell, where the density is under 0.001 electrons per bohr³ or belongs to no atom.", "The remaining notes are on the crystal's structure and ground state.", "Only some starts reach its moments, and DFT often gives such a metal moments that the real one lacks, so this one's may not be real."]}, "run_times": {"this_property": ["Our DFT code, r²SCAN single point with Bader charges (20 atoms, 120 k-points, spin-polarised): 14 min on 16 vCPUs (AMD EPYC)."]}}